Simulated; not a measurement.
{"formula": "NaIn(SeO3)2", "space_group": "Pnma", "property": "orbital make-up of the electronic states", "method": {"name": "r²SCAN, with Löwdin's projections of the states", "program": "our DFT code", "known_error": "In our tests on 61 crystals, our DFT code and VASP agreed within 0.05 eV on a centre and 1 point on a share nine times in ten, but another choice of orbitals often changes a share by 10 to 60% of itself, and typically moves a centre by 0.1 eV, or by 0.3 for an early metal's d and 0.7 for a metal's p."}, "notes": ["Our DFT code projects the states on free atoms' orbitals, made orthogonal by Löwdin's method, and our own script averages over energy, so counts and shares are approximate.", "A shell's centre is the mean energy of the middle 80% of its filled states, over all its element's atoms, and its marks are the means around their 10% and 90% points. Its count includes its share of the bonds, so a formally empty shell has one too.", "What a shell has below the lowest energy that is counted, as in the 2s bands of N, O and F, is left out, so its count can be short.", "Energies are from the valence-band top, and states are counted down to −12 eV, or −17 for In 5s. A shell may have gaps between its marks, so its centre is a mean and needn't be a level. Weight in a distant band can pull a mark far out, and the centre too.", "The shares of the highest filled and the lowest empty state are means over any states that are degenerate with them. Those within 0.3 eV can differ, since a flatter band nearby can outweigh that state.", "The rest of the states lies in shells that aren't named, such as most elements' outer s, or in no orbital, as between the atoms. Most metals' empty p shells aren't projected on, so their neighbours' counts and shares take in part of that weight.", "These states are calculated without spin–orbit coupling, which would split In 5p and Se 4p.", "The remaining notes are on the crystal's structure and ground state.", "The gap in r²SCAN is typically 20 to 30% too narrow, by our tests."], "structure": {"cell": {"a": 12.835, "b": 5.496, "c": 8.246}, "sites": [["Na", "4c", 0.107, 0.25, 0.0146], ["In", "4c", 0.4015, 0.25, 0.1923], ["Se", "4c", 0.2116, 0.25, 0.4895], ["Se", "4c", 0.4309, 0.25, 0.7841], ["O", "4c", 0.3394, 0.25, 0.4348], ["O", "4c", 0.487, 0.25, 0.9704], ["O", "8d", 0.0056, 0.5131, 0.1941], ["O", "8d", 0.2167, 0.0072, 0.618]], "relaxed_in": "r²SCAN", "starting_structure": "a calculated one from the Materials Cloud three-dimensional crystals database, as copied in the data set Massive Atomic Diversity"}, "values": {"filled_shells": {"In 5s": {"electrons_per_atom": 0.5, "centre_eV": -5.64, "lower_mark_eV": -9.2, "upper_mark_eV": -2.7}, "In 5p": {"electrons_per_atom": 0.8, "centre_eV": -4.09, "lower_mark_eV": -7.7, "upper_mark_eV": -1.5}, "Se 4p": {"electrons_per_atom": 2.1, "centre_eV": -4.66, "lower_mark_eV": -6.5, "upper_mark_eV": -1.1}, "O 2p": {"electrons_per_atom": 4.9, "centre_eV": -2.46, "lower_mark_eV": -5.9, "upper_mark_eV": -0.6}}, "shares_within_0.3_eV_of_the_valence_band_top_percent": {"O 2p": 74, "Se 4p": 12, "In 5p": 1, "the rest": 13}, "shares_within_0.3_eV_of_the_conduction_band_bottom_percent": {"Se 4p": 32, "In 5s": 31, "O 2p": 14, "In 5p": 1, "the rest": 22}, "shares_of_the_highest_filled_state_percent": {"O 2p": 73, "Se 4p": 13, "the rest": 13}, "shares_of_the_lowest_empty_state_percent": {"In 5s": 35, "Se 4p": 31, "O 2p": 10, "In 5p": 2, "the rest": 23}}, "ground_state": {"method": "r²SCAN", "program": "our DFT code", "energy_above_hull_meV_per_atom": 0, "magnetic_order": "none"}, "run_times": {"this_property": ["Our DFT code, r²SCAN single point with density of states (40 atoms, 45 k-points, 350-point k-mesh for the density of states): 80 s on 16 vCPUs (AMD EPYC)."]}}